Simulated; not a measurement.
{"formula": "Ba8Sr6Ir", "space_group": "R-3", "property": "magnetic ground state among collinear orders", "method": {"name": "r²SCAN", "program": "dft", "known_error": "On metals with no moment on V to Ni or in an f shell in our tests, it told rightly whether a magnet has a net moment or is an antiferromagnet in 4 of 7, gave moments to 7 of 18 that have no magnetic order, and made weak magnets' moments several times too large. Its competing phases and elements may have used any of our builds. Put on one zero, their energies agreed within 0.13 meV per atom in nine of ten, but about one magnetic run in fifty ended in another state."}, "notes": ["The moments are spins alone, and a site's is that within a sphere whose radius is about 0.4 of its atom's shortest bond.", "A label such as Ba1 counts that element's sites, in the structure's order.", "The values with spin–orbit coupling rest on a further run, with no atom moved and the spins started along c. All the others leave it out.", "The polarisation is averaged over about 0.1 eV.", "r²SCAN can give a metal moments that are too large, or that the real one lacks, and can choose the wrong order."], "caution": "Some of these results are doubtful; see the notes after them.", "structure": {"cell": {"a": 11.827, "c": 21.984}, "sites": [["Ba", "6c", 0, 0, 0.2554], ["Ba", "18f", 0.046, 0.2296, 0.9205], ["Sr", "18f", 0.0575, 0.2368, 0.4194], ["Ir", "3a", 0, 0, 0]], "relaxed_in": "r²SCAN", "starting_structure": "a calculated one from the Alexandria database"}, "values": {"magnetic_order": "ferromagnetic", "kind_of_order_is_decided_in_this_method": false, "net_moment_μB_per_formula_unit": 1.05, "magnetisation_T": 0.014, "site_moments_μB": {"Ba1": 0.09, "Sr": 0.03, "Ir": 0.04}, "spin_polarisation_at_fermi_level_percent": 15, "with_spin_orbit": {"net_spin_moment_μB_per_formula_unit": 1.03}, "without_it_on_the_same_k_points": {"net_spin_moment_μB_per_formula_unit": 1.02}, "list_of_orders": [{"order": "parallel spins", "energy_meV_per_magnetic_atom": 0}, {"order": "parallel spins with another filling of the orbitals", "energy_meV_per_magnetic_atom": 20}, {"order": "no moments", "energy_meV_per_magnetic_atom": 153}]}, "ground_state": {"method": "r²SCAN", "program": "dft", "energy_above_hull_meV_per_atom": 2}, "notes_on_the_results": {"notes": ["A rougher run with slight opposed spins ended close enough in energy to parallel spins that those may not be the lowest, so the kind of order isn't decided.", "By their coarse meshes of k-points, the list's energies can be several meV off.", "This is the lowest state found from six collinear starts. The list's distances and energies, per magnetic atom, are from rougher runs with fewer k-points, on the structure relaxed from parallel spins. With the two compared states relaxed and with the full k-points, the best other state lies 148 meV per magnetic atom higher. Most of the moment lies outside the spheres of the atoms that count as magnetic, so these energies aren't couplings between those atoms' spins. One rougher run, whose opposed spins are slight within the atomic spheres, ended 33 meV per magnetic atom above parallel spins, and isn't counted among the other states. So parallel spins may lead by less or not at all. The atoms that count as magnetic here are 1/4 of the Ba."]}}